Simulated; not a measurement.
{"formula": "CaAg2Sn2", "space_group": "I4/mmm", "property": "plasma frequency and Fermi velocity", "method": {"name": "r²SCAN", "program": "The DFT code and BoltzTraP2 26.3.1", "known_error": "In our tests on 28 metals, its plasma frequencies missed the measured ones by 13% in the median and were mostly too high, most of all in the magnets Fe and FeSn, at 1.7 and 2.6 times the measured."}, "notes": ["BoltzTraP2 interpolated the bands from 387 irreducible k-points. The sums over the Fermi surface are at 300 K, without spin–orbit coupling. The plasma frequency is Drude's, unscreened. All electrons are taken to have one mean free path λ, which isn't calculated. Correlations that make electrons heavier are left out.", "The remaining notes are on the crystal's structure and ground state.", "r²SCAN puts grey tin, the reference for Sn, about 0.1 eV per atom too far below white tin, the metal (against the real difference in Mehl et al., arXiv:2010.07168). So a metal's formation energy can be about 0.1 eV too high for each Sn atom, as our fit to measured intermetallics also finds, with a wide scatter. That changes its energy above the hull only where elemental Sn is a competing phase."], "caution": "The crystal's structure or ground state is in some doubt; see the notes after the results.", "values": {"plasma_frequency_eV": 5.31, "rms_fermi_velocity_1e5_m_per_s": 9.06, "resistivity_times_mean_free_path_1e-16_ohm_m2": 16.5, "lowest_plasma_frequency_eV": 4.95, "highest_plasma_frequency_eV": 5.96, "resistivity_times_mean_free_path_along_best_axis_1e-16_ohm_m2": 13.0, "resistivity_times_mean_free_path_along_worst_axis_1e-16_ohm_m2": 19.2}, "structure": {"cell": {"a": 4.535, "c": 11.911}, "sites": [["Ca", "2a", 0, 0, 0], ["Ag", "4d", 0, 0.5, 0.25], ["Sn", "4e", 0, 0, 0.3839]], "relaxed_in": "r²SCAN", "starting_structure": "a calculated one from the Alexandria database"}, "ground_state": {"method": "r²SCAN", "program": "dft", "energy_above_hull_meV_per_atom": 40, "magnetic_order": "none"}, "notes_on_the_results": {"notes": ["The plasma frequency is 4.95 eV in the ab plane and 5.96 along c, with a root mean square of 5.31. On their own k-mesh, these sums have 0.32 states per eV and atom at the Fermi level.", "The resistivity times λ is 19.2 × 10⁻¹⁶ Ω m² in the ab plane and 13.0 along c, with a harmonic mean of 16.5.", "The remaining notes are on the crystal's structure and ground state.", "Learned potentials relaxed some other structures of this formula and put them higher, and DFT didn't calculate them, so one may still be lower."]}, "run_times": {"this_property": ["r²SCAN single point with band energies, 4 runs (5 atoms, 400 k-points): from 13 s (bands at 65 k-points) to 26 s (bands at 320 k-points) on 4 vCPUs (AMD EPYC), summing to 81 s.", "r²SCAN single point with band energies (5 atoms, 400 k-points, bands at 387 k-points): 8 s on 16 vCPUs (AMD EPYC).", "BoltzTraP2, band interpolation and Boltzmann transport, 3 runs (5 atoms, 4 bands): from 9 s (387 irreducible k-points) to 13 s (153 irreducible k-points) on 4 vCPUs (Intel Xeon), summing to 32 s.", "Together these used 9.7 vCPU-minutes."]}}